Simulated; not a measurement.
{"formula": "ZrBe2", "space_group": "P6/mmm", "property": "dilute substitutional solute", "of": {"solute": "Cu"}, "method": {"name": "r²SCAN supercell, relaxed in a fixed cell and corrected for its strain", "program": "dft", "known_error": "In pure non-magnetic metals, plain r²SCAN missed 22 measured heats of solution by 0.13 eV on average and up to 0.5, 32 changes of volume by 0.6 Å³ and up to 3.8, with transition metals' the worst, and 18 bindings with a vacancy by 0.07 eV and up to 0.2, and all three heats at saturation were 0.3 to 0.7 eV too high; no compound was checked."}, "notes": ["One atom of Cu took the place of one of Be or Zr in a supercell of 48 atoms that repeats every 9.3 Å, and the atoms were relaxed in the fixed cell. Each of two unlike sites was calculated."], "caution": "The crystal's structure or ground state is in some doubt; see the notes after the results.", "values": {"heat_of_solution_from_its_element_eV": null, "heat_of_solution_at_saturation_eV": null, "change_of_volume_Å3_per_solute_atom": null, "strongest_binding_with_a_neighbouring_vacancy_eV": null}, "structure": {"cell": {"a": 3.816, "c": 3.247}, "sites": [["Zr", "1a", 0, 0, 0], ["Be", "2d", "1/3", "2/3", 0.5]], "relaxed_in": "r²SCAN", "starting_structure": "a calculated one from the Materials Project"}, "ground_state": {"method": "r²SCAN", "program": "dft", "energy_above_hull_meV_per_atom": 23, "magnetic_order": "none"}, "notes_on_the_results": {"notes": ["With the Cu on Be, a check fails. The crystal itself has a lower form, into which the defect lets it relax. With the atom put back, the supercell of 48 atoms relaxes to 5 meV per atom under the crystal, or 0.24 eV in all. There Be has moved furthest, by 0.11 Å, and to within 0.1 Å the space group is P6_3/mmc. In a metal, so small a gain may come from the sampling of k-points. So the numbers below are only as calculated, and none counts as a value.", "Its heat of solution on Be is −0.03 eV, counted from fcc Cu (space group Fm-3m). By these energies the host lies above a mixture of other phases, and so can't grow in equilibrium. The conditions that those would set stand in for its growth, with a chemical potential, counted from the element at 0 K, of −0.31 eV for Be. The heat would be 2.17 eV on Zr. At saturation the heat on Be is 0.38 eV, with chemical potentials, counted from the elements at 0 K, of −0.41 eV for Cu and −0.31 eV for Be, in equilibrium with elemental Zr, solid ZrBe₅ from the Materials Project and solid Zr₆Cu₈Be₁₅ from the Materials Project. The higher the heat at saturation, the less dissolves. The host lies 23 meV per atom above its competing phases of other formulas, and is taken as level with them for the chemical potentials, which is a convention: setting them by the host and some of those phases could move a heat by many times that much.", "With the Cu on Be, relaxing moves the nearest atoms: 3 Be by 0.05 Å outwards. The Cu ends 0.19 Å off the site, and as nearest neighbours has 3 Be at 2.27 Å and 3 Zr at 2.66 Å. By the cell's stress and the host's bulk modulus, each atom of Cu would swell the crystal by 3.4 Å³, or 25% of a mean atom's volume. The solute is set against the supercell relaxed without it, which lies 0.24 eV under the undistorted crystal. The Cu has next to no moment.", "On Zr the Cu would change the volume by −9.4 Å³, and has 12 Be at 2.70 to 2.80 Å and 2 Zr at 3.28 Å.", "Its binding energy with a vacancy of Be at 2.20 Å is 0.25 eV, so they attract. There the Cu, which is on Be, moves 0.07 Å towards the empty site. That is counted from the solute and the vacancy in cells of their own, with every cell corrected for its strain. Each cell is also set against the host as that relaxes once the cell's defects are undone. Against the undistorted host, the binding of 0.25 eV would be 0.02 eV.", "No site between the atoms was calculated. Each cell was relaxed again after the Cu, or a lone vacancy's neighbour, had been pushed 0.3 Å off its place, so that no symmetry could hold it. That lowered the cell's energy by 0.24 eV for the lone Cu on Be, and the results above are for that form. That relaxation also gained 0.09 eV for the pair with a vacancy of Be at 2.20 Å and 0.08 eV for the lone vacancy of Be, but a later run or check failed there, so the results above leave that out. A lower form may still have been missed. Zero-point motion and the entropy of vibrations are left out.", "The remaining notes are on the crystal's structure and ground state.", "Learned potentials relaxed some other structures of this formula and put them higher, and DFT didn't calculate them, so one may still be lower."]}, "run_times": {"this_property": ["Choice of a supercell: 2 s on 16 vCPUs (AMD EPYC).", "r²SCAN single point, 22 runs: from 12 s (3 atoms, 3,920 k-points) to 3.0 min (48 atoms, 245 k-points) on 16 vCPUs (Intel Xeon), summing to 33 min.", "r²SCAN relaxation in a fixed cell, 15 runs (3×3×3 k-mesh): from 17 s (48 atoms, 6 steps) to 64 s (47 atoms, 7 steps) on 16 vCPUs (Intel Xeon), summing to 8.4 min.", "Together these used 11 vCPU-hours.", "Its runs, timed or not, include those on the perfect crystal, but not any shared ones behind its elements' energies and its competing phases."]}}